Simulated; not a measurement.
{"compound": "Mg2(C9H21Si2)4", "formula": "C36H84Mg2Si8", "g_per_mol": 790.4, "ligands_with_charges_guessed_from_their_bond_lengths": {"C9H21Si2": "C[Si](C)(C)C=C[CH-][Si](C)(C)C, bound 2 by 1 C, 2 by 3 C to 2 metal atoms"}, "crystal": "The start is a measured structure (at 200 K, Stephen C. Chmely et al., 2009, doi:10.1021/ja900998t; COD 4104347). As it's used here, it's in P2_1 and is made of molecules, with 2 C36H84Mg2Si8 in a primitive cell.", "method": "Plane-wave PAW DFT in VASP 6.6.1, at 520 eV, without spin–orbit coupling. rev-vdW-DF2 relaxed the crystal, with its cell and in its starting symmetry unless a mode at Γ proved clearly unstable, and the free molecule. r²SCAN-D4, r²SCAN+rVV10 and, in all but the dearest crystals, PBE0-D4 are single points on those structures. The compound is taken to stay this crystal and to evaporate whole: melting, other crystal forms, the loss of a ligand and decomposition weren't calculated, so a value doesn't show that it can be sublimed. Each molecule is in a cube that keeps it over 9 Å from its images, with a dipole correction. The crystal's k-mesh is 2×2×1 for its energies, in a primitive cell of 10.6×12.7×19.4 Å, and repeats over at least 10.5 Å for its relaxation. PBE0's exact exchange is cut off at 7 Å in both phases. No other size of molecule was tried in the vapour. Its vibrations weren't calculated, so it has no vapour pressure, and the crystal's stability is untested.", "known_errors": ["In a check against measurements, rev-vdW-DF2 met our marks for enthalpies and temperatures, but missed our mark for changes between like compounds. They're mostly halides, carbonyls, cyclopentadienyls and β-diketonates, with no amide or alkoxide. Some vibrations, single points and gases' shapes were redone after its first scores.", "On 69 measured crystals the enthalpy's mean error was 13% in rev-vdW-DF2, 13% in r²SCAN-D4, 19% in r²SCAN+rVV10 and 11% in PBE0-D4, with biases of +8%, +3%, +17% and +3%. Part of that is the measurements', as two of one compound differ by 13% on average, in the 39 that have several. In rev-vdW-DF2 the change between 92 like pairs was off by 14 kJ/mol (81% of its mean size), with the right sign in 40 of the 53 changes of 10 kJ/mol or more.", "On 29, the kelvins at which a measured pressure is reached were off by 8%, 12%, 8% and 12%, in that order of methods, and the pressures by a mean 1.0, 1.6, 1.0 and 1.7 powers of ten. For the 16 metal-organics, hypothetical packings included, log10 of the calculated pressure over the measured one averaged +1.2, +1.9, +0.1 and +2.4, and 9 M(acac)3's entropies of sublimation were 12 to 20% too high, which r²SCAN+rVV10's high enthalpies offset.", "Hypothetical packings were off by 24% in 25 enthalpies and 15% in 6 temperatures, in rev-vdW-DF2. The worst temperature, ZrBr4's, was off by -44%.", "A second DFT program, our DFT code, repeated 44 early crystals' static energies on the same structures. It differed by a mean 1.5% in r²SCAN+rVV10, but was always lower in rev-vdW-DF2: by 4 to 7% for compounds with carbon, and by up to 18% for halides.", "In small crystals, 680 eV (six tested) or finer grids (five) moved the static energies by 0.6% at most. Another 3 Å on the least vacuum and the mesh's least repeat (eleven) moved them by up to 0.3%, or 2% in SbI3. A larger cell for the vibrations moved six crystals' entropies by up to 1.6%, and their lowest optical modes by up to 7%, but in 39 whose first cell had forces of over 0.04 eV/Å it moved the entropy by up to 6%, and in 17 of those a low mode by 10 to 58%. ", "For a random 30 early molecules of over 35 atoms, a longer search of the gas's shapes, from another seed, gained at most 0.6 kJ/mol (0.3% of the static energy). "], "spin": {"net_unpaired_electrons": "0", "about": "No other spin of the crystal's own molecule was calculated. The monomer's spin was chosen separately."}, "sublimation": [{"change": "Mg2(C9H21Si2)4, crystal → Mg2(C9H21Si2)4, gas", "static_energy_kJ_per_mol": {"rev-vdW-DF2": 206.7, "r²SCAN-D4": 172.8, "r²SCAN+rVV10": 199.4, "PBE0-D4": 175.0, "range": "33.9 kJ/mol, 18% of their mean size"}, "enthalpy_at_298_K_kJ_per_mol_guessed_as_2RT_less": {"rev-vdW-DF2": 201.7, "r²SCAN-D4": 167.8, "r²SCAN+rVV10": 194.5, "PBE0-D4": 170.1, "range": "33.9 kJ/mol, 18% of their mean size"}}, {"change": "1/2 Mg2(C9H21Si2)4, crystal → MgC18H42Si4 (the monomer), gas", "static_energy_kJ_per_mol": {"rev-vdW-DF2": 164.1, "r²SCAN-D4": 141.0, "r²SCAN+rVV10": 154.7, "PBE0-D4": 151.6, "range": "23.1 kJ/mol, 15% of their mean size"}, "enthalpy_at_298_K_kJ_per_mol_guessed_as_2RT_less": {"rev-vdW-DF2": 159.1, "r²SCAN-D4": 136.0, "r²SCAN+rVV10": 149.8, "PBE0-D4": 146.6, "range": "23.1 kJ/mol, 16% of their mean size"}}], "parts_of_the_first_static_energy_kJ_per_mol": {"parting_the_rigid_molecules_in_rev-vdW-DF2": 224.4, "their_relaxing_in_the_gas_in_rev-vdW-DF2": -17.7, "the_D4_term_of_r²SCAN-D4": 137.1, "the_D4_term_of_PBE0-D4": 214.1}, "in_rev-vdW-DF2": {"mean_bonds_Å": {"measured": {"Mg–C": 2.348, "Mg to Mg (bridged, and perhaps no bond)": 3.033}, "relaxed_crystal": {"Mg–C": 2.354, "Mg to Mg (bridged, and perhaps no bond)": 3.091}, "gas": {"Mg–C": 2.342, "Mg to Mg (bridged, and perhaps no bond)": 3.048}}, "crystal": {"density_g_per_cm3": 1.018, "short_contacts_between_molecules_Å": {"C···H": 2.74, "H···H": 2.19, "C···C": 3.67}, "space_group": "P2_1", "hall_symbol": "P 2yb", "cell_Å_and_degrees": [10.605, 12.737, 19.431, 90.0, 100.774, 90.0], "fractional_sites": "Si 0.7858 0.4464 0.1198; Si 0.6185 0.3677 0.3993; Si 0.6622 0.6706 0.8689; Si 0.3906 0.3566 0.6275; Si 0.1468 0.4304 0.9025; Si 0.9044 0.1313 0.6407; Si 0.9056 0.5657 0.6428; Si 0.6889 0.2089 0.8652; Mg 0.7867 0.4377 0.8372; Mg 0.7166 0.3917 0.6784; C 0.7510 0.5207 0.9763; C 0.5652 0.3744 0.5383; C 0.7085 0.4633 0.0266; C 0.5873 0.4282 0.4813; C 0.6865 0.5124 0.1785; C 0.9539 0.5008 0.1381; C 0.7968 0.3030 0.1452; C 0.7874 0.3991 0.3870; C 0.5972 0.2208 0.4015; C 0.5023 0.4230 0.3223; C 0.5515 0.6650 0.7809; C 0.8150 0.7420 0.8598; C 0.5813 0.7523 0.9295; C 0.2498 0.3833 0.5544; C 0.3536 0.4153 0.7109; C 0.4054 0.2092 0.6372; C 0.2947 0.5123 0.9024; C 0.1139 0.4289 0.9941; C 0.1735 0.2942 0.8709; C 0.9055 0.1590 0.5456; C 0.8645 0.9880 0.6485; C 0.0676 0.1628 0.6934; C 0.9218 0.4503 0.5846; C 0.7805 0.6592 0.5971; C 0.0641 0.6357 0.6658; C 0.5312 0.2476 0.8884; C 0.8239 0.2345 0.9416; C 0.6856 0.0654 0.8426; C 0.6887 0.5332 0.9025; C 0.5394 0.4153 0.6051; C 0.0032 0.4892 0.8446; C 0.7817 0.2099 0.6768; C 0.9628 0.4687 0.7740; C 0.7998 0.2387 0.7464; C 0.8563 0.5157 0.7261; C 0.7094 0.2878 0.7847; H 0.8434 0.5625 0.9920; H 0.5661 0.2878 0.5344; H 0.6157 0.4227 0.0100; H 0.5851 0.5147 0.4843; H 0.7227 0.4940 0.2342; H 0.5859 0.4858 0.1655; H 0.6867 0.5984 0.1724; H 0.0189 0.4511 0.1142; H 0.9905 0.5023 0.1951; H 0.9593 0.5812 0.1179; H 0.8554 0.2584 0.1140; H 0.7012 0.2663 0.1382; H 0.8419 0.2944 0.2009; H 0.8593 0.3587 0.4265; H 0.8059 0.4842 0.3930; H 0.8035 0.3754 0.3347; H 0.6484 0.1860 0.4507; H 0.6337 0.1831 0.3580; H 0.4949 0.2005 0.3961; H 0.4041 0.3940 0.3218; H 0.5295 0.4021 0.2720; H 0.4997 0.5094 0.3252; H 0.5861 0.6118 0.7436; H 0.5399 0.7432 0.7564; H 0.4555 0.6374 0.7868; H 0.8594 0.7123 0.8167; H 0.8881 0.7378 0.9084; H 0.7936 0.8259 0.8491; H 0.4926 0.7138 0.9384; H 0.5557 0.8314 0.9080; H 0.6444 0.7617 0.9810; H 0.2752 0.3632 0.5034; H 0.2229 0.4671 0.5525; H 0.1643 0.3371 0.5599; H 0.4272 0.3971 0.7575; H 0.2608 0.3859 0.7210; H 0.3466 0.5015 0.7063; H 0.4716 0.1853 0.6854; H 0.4396 0.1733 0.5924; H 0.3112 0.1742 0.6393; H 0.3204 0.5149 0.8500; H 0.3770 0.4793 0.9394; H 0.2807 0.5937 0.9185; H 0.1992 0.4040 0.0320; H 0.0342 0.3760 0.9996; H 0.0877 0.5082 0.0093; H 0.2032 0.2953 0.8195; H 0.0856 0.2464 0.8656; H 0.2494 0.2531 0.9076; H 0.9867 0.1165 0.5302; H 0.9165 0.2429 0.5346; H 0.8171 0.1306 0.5118; H 0.8612 0.9662 0.7031; H 0.9358 0.9376 0.6299; H 0.7695 0.9706 0.6164; H 0.0736 0.1520 0.7501; H 0.0958 0.2444 0.6845; H 0.1403 0.1106 0.6779; H 0.9678 0.4741 0.5406; H 0.8277 0.4163 0.5608; H 0.9823 0.3882 0.6133; H 0.8106 0.6914 0.5499; H 0.7669 0.7261 0.6310; H 0.6872 0.6202 0.5801; H 0.0965 0.6640 0.6184; H 0.1394 0.5842 0.6947; H 0.0559 0.7044 0.6994; H 0.5080 0.1957 0.9298; H 0.4532 0.2397 0.8425; H 0.5314 0.3291 0.9074; H 0.8128 0.1815 0.9851; H 0.8221 0.3151 0.9625; H 0.9192 0.2188 0.9289; H 0.6624 0.0179 0.8861; H 0.7789 0.0387 0.8320; H 0.6124 0.0492 0.7955; H 0.5926 0.4954 0.8935; H 0.5282 0.5020 0.6028; H 0.9623 0.5604 0.8646; H 0.6816 0.2096 0.6476; H 0.0126 0.4043 0.7520; H 0.8978 0.2285 0.7769; H 0.8147 0.5834 0.7499; H 0.6107 0.2898 0.7528"}, "gas": {"Mg2(C9H21Si2)4": {"search": "The learned potential OrbMol-v2 relaxed 40 shaken starts, with any groups turned, and no other isomer tried. DFT relaxed the shape that it has in the crystal's start, and the potential's lowest. The first ended lower, by 0.6 kJ/mol.", "ligand_atoms_at_bonding_distance": "Mg has 5 C (×2)", "dipole_D": 4.43, "structure_Å": "Si 4.610 3.885 -3.294; Si -3.597 -3.608 4.609; Si 1.908 3.426 1.461; Si 1.528 -2.488 2.998; Si -1.281 2.465 -3.636; Si -2.581 -3.520 -1.375; Si -2.978 1.163 1.404; Si 2.369 -1.329 -2.193; Mg 0.879 1.018 -0.727; Mg -0.724 -0.976 0.928; C 2.903 3.066 -1.138; C -1.261 -2.618 3.268; C 4.031 2.849 -1.868; C -2.301 -2.377 4.112; C 6.411 4.373 -3.012; C 3.562 5.445 -3.445; C 4.526 2.928 -4.923; C -5.296 -3.138 3.924; C -3.142 -5.330 3.990; C -3.730 -3.641 6.491; C 1.393 2.394 2.957; C 0.499 4.601 0.985; C 3.363 4.507 1.987; C 1.838 -3.087 4.761; C 2.874 -1.229 2.578; C 1.701 -4.000 1.869; C -2.718 3.682 -3.720; C 0.194 3.207 -4.531; C -1.820 0.844 -4.430; C -3.682 -4.160 0.006; C -2.024 -4.977 -2.432; C -3.501 -2.296 -2.474; C -3.844 -0.508 1.326; C -2.572 1.605 3.184; C -4.107 2.472 0.659; C 4.020 -1.209 -1.305; C 2.204 0.060 -3.455; C 2.238 -2.983 -3.084; C 2.408 2.324 0.032; C -0.171 -1.713 2.870; C -0.857 2.189 -1.834; C -1.056 -2.711 -0.649; C -1.518 1.304 -1.002; C -0.268 -1.791 -1.315; C -1.350 1.124 0.429; C 0.997 -1.220 -0.887; H 2.265 3.910 -1.457; H -1.219 -3.624 2.814; H 4.676 2.016 -1.544; H -2.339 -1.377 4.577; H 6.808 4.957 -3.858; H 7.048 3.481 -2.895; H 6.518 4.979 -2.099; H 2.503 5.211 -3.637; H 3.918 6.069 -4.280; H 3.614 6.052 -2.527; H 3.487 2.677 -5.188; H 5.091 1.983 -4.855; H 4.955 3.513 -5.753; H -5.310 -3.174 2.823; H -5.574 -2.115 4.228; H -6.078 -3.820 4.295; H -3.078 -5.369 2.891; H -3.902 -6.064 4.301; H -2.172 -5.658 4.398; H -2.780 -3.958 6.949; H -4.519 -4.332 6.828; H -3.971 -2.641 6.886; H 0.607 1.655 2.731; H 1.016 3.042 3.766; H 2.259 1.841 3.354; H -0.461 4.092 0.801; H 0.748 5.180 0.080; H 0.333 5.327 1.798; H 4.223 3.886 2.288; H 3.104 5.161 2.836; H 3.696 5.147 1.154; H 1.089 -3.840 5.054; H 1.762 -2.252 5.477; H 2.837 -3.539 4.873; H 2.731 -0.744 1.599; H 3.867 -1.709 2.569; H 2.900 -0.433 3.339; H 1.691 -3.756 0.795; H 0.896 -4.732 2.053; H 2.655 -4.512 2.079; H -3.605 3.281 -3.205; H -2.999 3.900 -4.763; H -2.456 4.637 -3.236; H -0.051 3.418 -5.585; H 1.073 2.546 -4.513; H 0.485 4.163 -4.065; H -2.717 0.431 -3.940; H -1.031 0.075 -4.395; H -2.076 1.007 -5.489; H -4.564 -4.678 -0.403; H -4.037 -3.355 0.668; H -3.133 -4.886 0.628; H -1.375 -4.641 -3.257; H -2.885 -5.507 -2.871; H -1.452 -5.704 -1.834; H -2.875 -1.958 -3.315; H -3.837 -1.404 -1.921; H -4.395 -2.774 -2.906; H -4.842 -0.436 1.792; H -3.308 -1.297 1.887; H -3.995 -0.847 0.288; H -3.492 1.634 3.791; H -2.095 2.596 3.247; H -1.892 0.871 3.644; H -5.038 2.575 1.240; H -4.385 2.220 -0.378; H -3.610 3.456 0.639; H 4.850 -1.263 -2.029; H 4.145 -2.036 -0.587; H 4.121 -0.262 -0.753; H 2.930 -0.086 -4.273; H 2.428 1.057 -3.029; H 1.201 0.084 -3.913; H 3.061 -3.115 -3.805; H 1.289 -3.066 -3.638; H 2.277 -3.820 -2.368; H 3.175 1.606 0.391; H -0.187 -0.790 3.487; H -0.289 2.994 -1.330; H -0.579 -3.231 0.204; H -2.198 0.586 -1.493; H -0.685 -1.373 -2.247; H -0.726 1.929 0.870; H 1.400 -1.745 0.004"}, "MgC18H42Si4 (the monomer)": {"search": "The learned potential OrbMol-v2 relaxed 64 shaken starts, with its groups turned and its ligands swung about the metal. DFT relaxed the shape that it has in the crystal's start, and the potential's lowest. The second ended lower, by 24.9 kJ/mol.", "net_unpaired_electrons": 0, "ligand_atoms_at_bonding_distance": "Mg has 6 C", "dipole_D": 0.63, "structure_Å": "Si -1.864 -1.496 -2.206; Si -1.677 -1.264 3.048; Si 3.468 -0.869 0.470; Si 0.136 3.436 -1.484; Mg -0.011 0.300 0.722; C -2.166 -0.203 0.375; C -1.501 -1.145 -0.415; C 1.709 1.321 -0.256; C -2.830 -3.109 -2.357; C -0.261 -1.688 -3.179; C -2.886 -0.090 -2.931; C -2.967 -2.620 2.827; C -1.856 -0.447 4.733; C 0.027 -2.092 2.992; C 3.904 -1.701 2.102; C 2.816 -2.161 -0.742; C 5.033 -0.122 -0.277; C -1.715 3.699 -1.234; C 0.967 5.128 -1.486; C 0.451 2.594 -3.141; C -1.920 0.076 1.763; C 2.188 0.444 0.775; C 0.805 2.375 -0.113; H -2.830 0.495 -0.159; H -0.901 -1.905 0.128; H 1.941 1.018 -1.292; H -3.036 -3.358 -3.410; H -3.794 -3.043 -1.827; H -2.266 -3.949 -1.919; H -0.469 -1.913 -4.238; H 0.350 -2.513 -2.778; H 0.352 -0.773 -3.144; H -2.360 0.877 -2.880; H -3.853 0.023 -2.414; H -3.103 -0.292 -3.992; H -3.983 -2.218 2.967; H -2.821 -3.440 3.549; H -2.917 -3.049 1.814; H -2.849 0.016 4.847; H -1.100 0.342 4.875; H -1.731 -1.181 5.545; H 0.215 -2.639 2.052; H 0.103 -2.831 3.809; H 0.848 -1.370 3.131; H 4.248 -0.964 2.846; H 4.716 -2.432 1.960; H 3.043 -2.237 2.531; H 3.582 -2.923 -0.961; H 2.524 -1.703 -1.702; H 1.930 -2.681 -0.339; H 5.482 0.617 0.405; H 4.810 0.395 -1.224; H 5.792 -0.894 -0.489; H -2.130 4.380 -1.996; H -1.918 4.144 -0.246; H -2.273 2.750 -1.292; H 0.558 5.775 -2.281; H 2.052 5.035 -1.648; H 0.817 5.645 -0.525; H 0.035 3.201 -3.962; H -0.016 1.599 -3.195; H 1.529 2.473 -3.337; H -2.471 0.942 2.151; H 2.174 0.893 1.788; H 0.639 2.726 0.926"}}}, "run_times": ["r²SCAN single point on a molecule, to choose its spin, in VASP (130 atoms): 93 s on 32 vCPUs (AMD EPYC).", "rev-vdW-DF2 relaxation of a crystal and its cell in VASP (260 atoms): 1,153 s on 32 vCPUs (Intel Xeon).", "single points on a crystal, up to r²SCAN+rVV10, in VASP (260 atoms): 594 s on 32 vCPUs (AMD EPYC).", "single points on a crystal, up to PBE0, in VASP (260 atoms): 2,850 s on 32 vCPUs (AMD EPYC).", "rev-vdW-DF2 single point on a molecule in its crystal's shape, in VASP (130 atoms): 224 s on 32 vCPUs (AMD EPYC).", "a search of a molecule's shapes, with the learned potential OrbMol-v2, 3 runs (65 to 130 atoms): 309 to 606 s each on 8 vCPUs (Intel Xeon).", "rev-vdW-DF2 relaxation of a molecule in VASP, 2 runs (130 atoms): 2,505 to 3,111 s each on 32 vCPUs (AMD EPYC, Intel Xeon).", "single points on a molecule, up to r²SCAN+rVV10, in VASP (130 atoms): 1,469 s on 32 vCPUs (AMD EPYC).", "single points on a molecule, up to PBE0, in VASP (130 atoms): 1,250 s on 32 vCPUs (AMD EPYC).", "r²SCAN single point on a molecule, to choose its spin, in VASP (65 atoms): 102 s on 16 vCPUs (AMD EPYC).", "rev-vdW-DF2 relaxation of a molecule in VASP, 2 runs (65 atoms): 1,542 to 2,759 s each on 16 vCPUs (Intel Xeon).", "single points on a molecule, up to r²SCAN+rVV10, in VASP (65 atoms): 519 s on 16 vCPUs (Intel Xeon).", "single points on a molecule, up to PBE0, in VASP (65 atoms): 1,051 s on 16 vCPUs (AMD EPYC)."]}